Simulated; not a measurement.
{"material": "AlN with Hf on 6.25% of the cation sites and compensating vacancies on 2.08% of the cation sites, as a (0001) film at 0% biaxial strain", "series": ["AlN with 3 X on cation sites and 1 cation vacancy, in a cell of 48 formula units, as a film at 0% strain: the element X changes", "AlN with 3 Hf on cation sites and 1 cation vacancy, in a cell of 48 formula units, as a film: the strain changes"], "method": "Plane-wave PAW DFT in our DFT code, with static nuclei, in a neutral periodic cell of 48 formula units, Al44Hf3N48. Structures were searched with the learned potential PET-MAD, which also proposed the steps, and relaxed on r²SCAN+rVV10's forces at the k-point (¼, ¼, ¼). Values in r²SCAN, PBEsol and LDA are each relaxed again in that functional, on its own lattice, and HSE06's are single points on the r²SCAN+rVV10 structures. Energies, gaps and charges are taken on four k-points that include Γ, after a search for lower electronic states, which also tries spin in the main method, and in the others if the gap is narrow. A gap is between the last filled and the first empty level there, a defect's included. The smooth cutoff is centred at 570 eV, or 510 eV in HSE06. The film is a bulk cell with no surfaces, whose plane is held at this strain from the same composition's stress-free wurtzite phase (positive is tensile). Its height is free. The cations are in one fixed quasi-random arrangement. Coordinations are Hoppe's effective ones, with their weighted bond lengths. PET-MAD tried each compensating vacancy or guest anion on each site in turn, separately in each stress-free phase. The layered structure is the wurtzite's own cell, relaxed with each column's mean buckling held at zero, so it needn't be a minimum. Two cells' levels are lined up by the mean electrostatic potential at their N atoms. There is no vibrational, surface or interface energy.", "known_errors": ["The checks against measurements give mean differences, for r²SCAN+rVV10 unless another method is named. Our marks were set beforehand. A value's is in brackets, and changes between compositions or stresses have to be within 50% of their size, with 80% going the right way.", "The lattice constant a, against AlScN and GaScN films: 0.8% off on 13 values (mark 1%); the changes are 31% off; 9 of 9 go the right way. This met our marks.", "The ratio c/a, against AlScN, AlBN, GaScN and ZnMgO films: 0.9% off on 20 values (mark 1.5%); the changes are 33% off; 12 of 12 go the right way. This met our marks.", "The HSE06 gap, against AlScN, AlBN, AlYN and ZnMgO films: 12% off on 13 values (mark 10%); the changes are 39% off; 7 of 8 go the right way. This missed our marks.", "The dopant's share past which rock salt is lower than wurtzite, against where it first appears in films: 33% off on 4 values (mark 25%). This missed our marks. It's 49% against 35 to 40% in AlScN, 37% against 58% in ZnMgO, and 19% against 30% in AlCrN.", "Other dopants weren't checked, nor the effects of vacancies or strain.", "VASP's r²SCAN+rVV10 differs by 1% on 7 energies (of 339 meV per formula unit on average).", "In undoped crystals, on 33 energies (of 350 meV per formula unit on average), the differences from the RPA are 3% for r²SCAN+rVV10, 5% for r²SCAN, 9% for PBEsol, 6% for LDA and 4% for HSE06.", "A doped cell's stress-free phases are searched twice, the second time harder. So a lower form may remain.", "Another quasi-random arrangement of the dopants changed 36 energies between phases by 5% on average, and 27 meV per formula unit at most."], "energy_over_the_wurtzite_phase_meV_per_formula_unit": {"layered hexagonal (held flat)": {"r²SCAN+rVV10": 352.9, "r²SCAN": 358.3, "PBEsol": 316.8, "LDA": 323.2, "HSE06": 351.1, "methods_agree_on_the_sign": "yes"}}, "lowest_of_these": {"r²SCAN+rVV10": "wurtzite", "r²SCAN": "wurtzite", "PBEsol": "wurtzite", "LDA": "wurtzite", "HSE06": "wurtzite"}, "changes": {"from": "AlN with Hf on 6.25% of the cation sites and compensating vacancies on 2.08% of the cation sites, stress-free", "the layered hexagonal (held flat) phase's energy over the wurtzite phase's, in meV per formula unit": {"r²SCAN+rVV10": 176.5, "r²SCAN": 171.9, "PBEsol": 174.0, "LDA": 183.9, "HSE06": 176.5, "methods_agree_on_the_sign": "yes"}, "the wurtzite phase's gap, in eV": {"r²SCAN+rVV10": 0.0, "r²SCAN": 0.0, "PBEsol": 0.0, "LDA": -0.01, "HSE06": 0.0, "methods_agree_on_the_sign": "too close to tell"}, "the wurtzite phase's last filled and first empty levels, in eV": {"HSE06": [0.0, 0.0]}}, "phases": {"wurtzite": {"search": "PET-MAD relaxed 17 starts, of which 17 kept this phase, and r²SCAN+rVV10 refined 1.", "r²SCAN+rVV10": {"a_A": 3.138, "c_A": 4.995, "c_over_a": 1.591, "mean_u": 0.3855, "least_and_most_buckling_of_a_column_A": [0.1, 0.64], "volume_per_cation_site_A3": 21.3, "by_element": {"Al": {"coordination": 4.0, "bond_A": 1.892, "bader_charge_e": 2.5}, "Hf": {"coordination": 4.2, "bond_A": 2.047, "bader_charge_e": 2.34}, "N": {"coordination": 3.9, "bond_A": 1.898, "bader_charge_e": -2.44}}, "mean_stress_in_the_plane_GPa": 0.0}, "r²SCAN": {"a_A": 3.142, "c_A": 5.003}, "PBEsol": {"a_A": 3.147, "c_A": 5.001}, "LDA": {"a_A": 3.123, "c_A": 4.961}, "gap_eV": {"r²SCAN+rVV10": 3.18, "r²SCAN": 3.18, "PBEsol": 2.54, "LDA": 2.68, "HSE06": 3.91}, "lowest_sites_found": [{"what": "cation vacancy", "bonded_sites": ["N", "N", "N", "N"], "nearest_dopant_A": 3.1}]}, "layered hexagonal (held flat)": {"r²SCAN+rVV10": {"a_A": 3.138, "c_A": 4.486, "c_over_a": 1.429, "mean_u": 0.5, "least_and_most_buckling_of_a_column_A": [0.0, 0.0], "volume_per_cation_site_A3": 19.13, "by_element": {"Al": {"coordination": 3.5, "bond_A": 1.827, "bader_charge_e": 2.52}, "Hf": {"coordination": 4.4, "bond_A": 2.012, "bader_charge_e": 2.33}, "N": {"coordination": 3.4, "bond_A": 1.836, "bader_charge_e": -2.46}}, "mean_stress_in_the_plane_GPa": -28.8}, "r²SCAN": {"a_A": 3.142, "c_A": 4.504}, "PBEsol": {"a_A": 3.147, "c_A": 4.479}, "LDA": {"a_A": 3.123, "c_A": 4.431}, "gap_eV": {"r²SCAN+rVV10": 3.16, "r²SCAN": 3.2, "PBEsol": 2.64, "LDA": 2.61, "HSE06": 3.9}, "last_filled_and_first_empty_levels'_shifts_from_the_wurtzite_phase_eV": {"HSE06": [0.1, 0.09]}}}, "r²SCAN+rVV10_structure_of_the_wurtzite_phase": {"cell_A": [[9.415, 0.0, 0.0], [0.0, 10.872, 0.0], [0.0, 0.0, 9.989]], "fractional_positions": {"Al": "0.9995 0.0011 0.9999; 0.1658 0.2518 0.0011; 0.0023 0.1668 0.2513; 0.1650 0.4182 0.2501; 0.9954 0.9995 0.5034; 0.1640 0.2550 0.5019; 0.0020 0.1672 0.7511; 0.1624 0.4201 0.7510; 0.9996 0.5010 0.9993; 0.1651 0.7481 0.9989; 0.0038 0.6667 0.2515; 0.1624 0.9142 0.2451; 0.9981 0.5000 0.5011; 0.1613 0.7449 0.5040; 0.9933 0.6680 0.7485; 0.1610 0.9142 0.7548; 0.3328 0.9996 0.0013; 0.5015 0.2476 0.0047; 0.3306 0.1699 0.2470; 0.4977 0.4119 0.2541; 0.5037 0.2508 0.4982; 0.3303 0.1671 0.7564; 0.3318 0.5022 0.0041; 0.4974 0.7501 0.9936; 0.3279 0.6690 0.2515; 0.5005 0.9205 0.2457; 0.3284 0.5040 0.4951; 0.5035 0.7452 0.5076; 0.3291 0.6742 0.7480; 0.5036 0.9129 0.7534; 0.6685 0.9998 0.9992; 0.8351 0.2488 0.0001; 0.6689 0.1655 0.2505; 0.8382 0.4097 0.2515; 0.6726 0.9991 0.5015; 0.8349 0.2496 0.5023; 0.6706 0.1630 0.7505; 0.8375 0.4157 0.7499; 0.6711 0.4965 0.0014; 0.8359 0.7517 0.9926; 0.8380 0.9218 0.2510; 0.6729 0.5011 0.4996; 0.8328 0.7499 0.5079; 0.8341 0.9138 0.7487", "Hf": "0.3339 0.9967 0.4993; 0.5009 0.4212 0.7439; 0.6674 0.6677 0.2264", "N": "0.0022 0.0036 0.1902; 0.1659 0.2527 0.1913; 0.0022 0.1662 0.4425; 0.1643 0.4181 0.4397; 0.0022 0.0038 0.6927; 0.1685 0.2530 0.6930; 0.0020 0.1673 0.9416; 0.1678 0.4177 0.9422; 0.9989 0.5003 0.1903; 0.1657 0.7491 0.1891; 0.9982 0.6636 0.4402; 0.1548 0.9098 0.4370; 0.9999 0.4996 0.6911; 0.1616 0.7514 0.6928; 0.0004 0.6653 0.9403; 0.1661 0.9162 0.9452; 0.3304 0.0024 0.1967; 0.4999 0.2468 0.1944; 0.3323 0.1765 0.4383; 0.4986 0.4181 0.4465; 0.3295 0.0023 0.7030; 0.4991 0.2376 0.6886; 0.3333 0.1678 0.9462; 0.5000 0.4158 0.9507; 0.3342 0.5006 0.1946; 0.4818 0.7594 0.1876; 0.3313 0.6689 0.4394; 0.5133 0.9122 0.4349; 0.3188 0.5090 0.6842; 0.4781 0.7614 0.6861; 0.3315 0.6654 0.9401; 0.5003 0.9186 0.9439; 0.6685 0.0002 0.1898; 0.8360 0.2458 0.1910; 0.6681 0.1662 0.4414; 0.8366 0.4134 0.4396; 0.6672 0.9996 0.6913; 0.8363 0.2471 0.6926; 0.6671 0.1672 0.9419; 0.8357 0.4144 0.9414; 0.6680 0.4804 0.1937; 0.8516 0.7606 0.1885; 0.6681 0.6657 0.4396; 0.8341 0.9179 0.4398; 0.6790 0.4865 0.6819; 0.8480 0.7594 0.6879; 0.6669 0.6650 0.9938; 0.8341 0.9192 0.9404"}}, "run_times": ["one phase's search with PET-MAD, and its r²SCAN+rVV10 relaxations in our DFT code (95 atoms): 683 s on 4 vCPUs (AMD EPYC).", "one phase's search with PET-MAD, and its r²SCAN+rVV10 relaxations in our DFT code (95 atoms): 652 s on 8 vCPUs (AMD EPYC).", "one phase's r²SCAN+rVV10 relaxations in our DFT code as a clamped film, with starts and steps from PET-MAD (95 atoms): 279 s on 8 vCPUs (Intel Xeon).", "one route's r²SCAN+rVV10 relaxations and elastic bands in our DFT code, with starts and steps from PET-MAD (95 atoms): 627 s on 8 vCPUs (AMD EPYC 9755).", "r²SCAN+rVV10 single points in our DFT code, with a search for lower electronic states and Bader charges (95 atoms): 427 s on 8 vCPUs (AMD EPYC 9755).", "the phases, bands and saddle relaxed again in r²SCAN, in our DFT code, with steps from PET-MAD (95 atoms): 520 s on 8 vCPUs (AMD EPYC 9755).", "r²SCAN single points in our DFT code, with a search for lower electronic states (95 atoms): 168 s on 8 vCPUs (AMD EPYC 9755).", "the phases, bands and saddle relaxed again in PBEsol, in our DFT code, with steps from PET-MAD (95 atoms): 387 s on 8 vCPUs (AMD EPYC 9755).", "PBEsol single points in our DFT code, with a search for lower electronic states (95 atoms): 48 s on 8 vCPUs (AMD EPYC 9755).", "the phases, bands and saddle relaxed again in LDA, in our DFT code, with steps from PET-MAD (95 atoms): 343 s on 8 vCPUs (AMD EPYC 9755).", "LDA single points in our DFT code, with a search for lower electronic states (95 atoms): 36 s on 8 vCPUs (AMD EPYC 9755).", "HSE06 single points in our DFT code, with a search for lower electronic states (95 atoms): 24 s on one H100."]}